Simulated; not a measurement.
{"formula": "AuIn2Ga", "space_group": "R3m", "property": "plasma frequency and Fermi velocity", "method": {"name": "r²SCAN", "program": "The DFT code and BoltzTraP2 26.3.1", "known_error": "In our tests on 28 metals, its plasma frequencies missed the measured ones by 13% in the median and were mostly too high, most of all in the magnets Fe and FeSn, at 1.7 and 2.6 times the measured."}, "notes": ["BoltzTraP2 interpolated the bands from 638 irreducible k-points. The sums over the Fermi surface are at 300 K, without spin–orbit coupling. The plasma frequency is Drude's, unscreened. All electrons are taken to have one mean free path λ, which isn't calculated. Correlations that make electrons heavier are left out."], "structure": {"cell": {"a": 4.496, "c": 16.047}, "sites": [["Au", "3a", 0, 0, 0], ["In", "3a", 0, 0, 0.397], ["In", "3a", 0, 0, 0.59], ["Ga", "3a", 0, 0, 0.1687]], "relaxed_in": "r²SCAN", "starting_structure": "a calculated one from the Alexandria database"}, "values": {"plasma_frequency_eV": 7.48, "rms_fermi_velocity_1e5_m_per_s": 12.1, "resistivity_times_mean_free_path_1e-16_ohm_m2": 10.9, "lowest_plasma_frequency_eV": 7.18, "highest_plasma_frequency_eV": 8.06, "resistivity_times_mean_free_path_along_best_axis_1e-16_ohm_m2": 9.81, "resistivity_times_mean_free_path_along_worst_axis_1e-16_ohm_m2": 11.6}, "ground_state": {"method": "r²SCAN", "program": "dft", "energy_above_hull_meV_per_atom": 135, "magnetic_order": "none"}, "notes_on_the_results": {"notes": ["The plasma frequency is 7.18 eV in the ab plane and 8.06 along c, with a root mean square of 7.48. On their own k-mesh, these sums have 0.34 states per eV and atom at the Fermi level.", "The resistivity times λ is 11.6 × 10⁻¹⁶ Ω m² in the ab plane and 9.81 along c, with a harmonic mean of 10.9."]}, "run_times": {"this_property": ["r²SCAN single point with band energies, 4 runs (4 atoms, 675 k-points): from 23 s (bands at 101 k-points) to 41 s (bands at 320 k-points) on 4 vCPUs (Intel Xeon), summing to 2.3 min.", "r²SCAN single point with band energies (4 atoms, 675 k-points, bands at 638 k-points): 7 s on 16 vCPUs (AMD EPYC).", "BoltzTraP2, band interpolation and Boltzmann transport, 3 runs (4 atoms, 5 bands): from 9 s (101 irreducible k-points) to 12 s (638 irreducible k-points) on 4 vCPUs (Intel Xeon), summing to 32 s.", "Together these used 13 vCPU-minutes."]}}